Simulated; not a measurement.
{"formula": "FrPuO4", "space_group": "P4/mmm", "property": "relaxed structure and formation energy", "method": {"name": "r²SCAN", "program": "dft", "known_error": "On compounds of Pa to Cm in our tests, with or without rVV10, it missed over 50 measured formation enthalpies by 0.07 to 0.08 eV per atom and 147 volumes by 2.2% on average."}, "notes": ["DFT took every step of the relaxation. No distortion of lower symmetry was looked for, except any that an order of spins or orbitals brings, so the crystal may be unstable against one.", "The values with spin–orbit coupling rest on a further run, with no atom moved and the spins started along c. All the others leave it out. With Pa to Cm we haven't tested the coupling's effect on the formation energy against measurement, and it can differ much between functionals and between programs.", "The hull is built from a list of measured and predicted phases of these elements, in the same method. Most of those were relaxed by a learned potential and then loosely by DFT, which in a few left the potential's cell as it was.", "The density takes Pu's mass number as 244.", "A label such as O1 counts that element's sites, in the structure's order.", "Our list of phases has no other structure of this formula, so none was compared.", "Nearly all the compounds of Fr from which the hull is built are copies of like elements' compounds, so a missing competing phase is likelier than usual.", "A partly filled 5f shell has several states in r²SCAN, and a calculation can end in one that is up to 0.1 eV per atom above the lowest, with another gap and another ranking of the magnetic orders.", "The moments on plutonium are the spins alone, without the orbital moment, which opposes the spin and is usually as large or larger. The real moments on plutonium, and their order, may be quite different, or they may vanish.", "Francium and plutonium have no stable isotopes, so this crystal is radioactive.", "Its gap is called direct or indirect in the zone of the magnetic cell, which is twice as large as the crystal's primitive cell and folds its bands. r²SCAN puts the filled 5f levels of plutonium too high and the empty ones too low, so the real gap may be much wider than r²SCAN's, as it was by 1.5 to 2 eV in our tests of three dioxides.", "Its two gaps alone don't show whether spin–orbit coupling has inverted the bands.", "With spin–orbit coupling a gap in r²SCAN is usually too narrow, unless the bands are inverted, so it needn't be nearer the real one than the gap without.", "r²SCAN can choose the wrong magnetic order, or give one to a crystal that really has none."], "values": {"formation_energy_eV_per_atom": -2.366, "energy_above_hull_meV_per_atom": 0, "band_gap_eV": 1.01, "gap_is_direct": true, "least_direct_gap_eV": 1.01, "density_g_per_cm3": 7.74, "volume_Å3_per_atom": 19.0, "magnetic_order": "antiferromagnetic", "kind_of_order_is_decided_in_this_method": true, "net_moment_μB_per_formula_unit": 0.0, "formation_energy_with_spin_orbit_eV_per_atom": -2.451, "band_gap_with_spin_orbit_eV": 0.38, "dimensions_of_bonding": 3, "is_polar": false, "nearest_neighbours_Å": {"Pu–O": 1.81, "Fr–O": 3.29}, "neighbours": {"Fr": "8 O at 3.29 Å [distorted FrO₈ cube; 8 more O at 3.85 Å]", "Pu": "6 O (2 at 1.81 and 4 at 2.10 Å, the nearest two 180° apart) [PuO₆ octahedron, uneven bonds]", "O1": "2 Pu at 2.10 Å (180° apart)", "O2": "1 Pu at 1.81 Å and 4 Fr at 3.29 Å"}, "lowest_mixture_of_other_formulas": [{"formula": "Fr2Pu2O7", "space_group": "C2/m", "share_of_atoms": 0.917, "formation_energy_eV_per_atom": -2.561, "structure_is_by_analogy": true}, {"formula": "O2", "space_group": "C2/m", "share_of_atoms": 0.083, "formation_energy_eV_per_atom": -0.028, "structure_is_from": "the Materials Project"}], "energy_above_that_mixture_meV_per_atom": -15}, "structure": {"cell": {"a": 4.2, "c": 6.462}, "sites": [["Fr", "1a", 0, 0, 0], ["Pu", "1d", 0.5, 0.5, 0.5], ["O", "2e", 0, 0.5, 0.5], ["O", "2h", 0.5, 0.5, 0.2205]], "relaxed_in": "r²SCAN", "before_relaxation": {"source": "a guess, made by putting other elements into another crystal's structure, with its cell estimated from like compounds, by learned potentials and a fit to DFT's volumes", "space_group": "P4/mmm", "cell": {"a": 4.234, "c": 6.619}, "sites": [["Fr", "1a", 0, 0, 0], ["Pu", "1d", 0.5, 0.5, 0.5], ["O", "2e", 0, 0.5, 0.5], ["O", "2h", 0.5, 0.5, 0.2191]]}}, "notes_on_the_results": {"notes": ["Through its 6 O, Pu shares corners with 4 Pu (Pu–O–Pu 180°). That count leaves out Fr.", "The formation energy is relative to bcc Fr (a calculated form, as the solid has never been made), distorted δ-Pu (not its usual form, antiferromagnetic in r²SCAN, unlike the real metal) and O₂ molecules.", "The relaxed crystal is itself among the listed phases, one built by analogy with a form of CsPuO₄."]}, "run_times": {"relaxation_and_ground_state": ["r²SCAN single point, 16 runs: from 5 s (6 atoms, 150 k-points, light settings) to 25 s (12 atoms, 200 k-points, spin-polarised) on 4 vCPUs (AMD EPYC), summing to 4.2 min.", "r²SCAN single point, 5 runs (12 atoms, spin-polarised, light settings): from 9 s (75 k-points) to 25 s (128 k-points) on 16 vCPUs, summing to 74 s.", "r²SCAN relaxation (6 atoms, 150 k-points, spin-polarised, 6 steps): 45 s on 4 vCPUs (AMD EPYC).", "r²SCAN single point with band energies (12 atoms, 200 k-points, bands at 49 k-points, spin-polarised): 19 s on 16 vCPUs (Intel Xeon).", "r²SCAN single point with band energies, 2 runs (12 atoms, spin-polarised): 16 s (32 k-points, bands at 8 k-points) and 25 s (200 k-points, bands at 3 k-points) on 4 vCPUs (AMD EPYC).", "r²SCAN+SOC single point with band energies (12 atoms, 32 k-points, bands at 8 k-points): 92 s on 4 vCPUs (AMD EPYC).", "r²SCAN+SOC single point with band energies (12 atoms, 32 k-points, with a search for the band edges over many further k-points): 2.1 min on 16 vCPUs (Intel Xeon).", "Together these used 87 vCPU-minutes."]}}